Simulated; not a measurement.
{"subject": "GaAs with P on 1.56% of the As sites (3.4×10²⁰ cm⁻³)", "series": ["Dopants on 1.56% of the As sites of GaAs (3.4×10²⁰ cm⁻³)", "P on As in GaAs"], "host": {"name": "GaAs", "space_group": "F-43m", "conventional_vectors_ang": {"a": [5.668, 0.0, 0.0], "b": [0.0, 5.668, 0.0], "c": [0.0, 0.0, 5.668]}, "about": "Its lattice was relaxed beforehand in our DFT code, with r²SCAN.", "conduction_edge_at": "Γ", "valence_edge_at": "Γ"}, "cell": {"about": "One neutral dopant in a periodic cell with the undoped lattice, so the dopants form an ordered array, all of them substitutional, with no pairs, clusters or compensating defects. It doesn't show whether so much can be dissolved, or how much of it would be active in a real sample. In particular, one neutral dopant can't form a negative DX centre by taking another's electron.", "formula": "Ga64As63P", "nearest_dopants_apart_ang": 16.0, "vectors_ang": [[0.0, 11.336, 11.336], [11.336, 0.0, 11.336], [11.336, 11.336, 0.0]]}, "structure": {"method": "r²SCAN in VASP 6.6.1 (our patched build), on a k-mesh of 3×3×3, through Γ, with our own optimiser. PBEsol first relaxed 6 starts with no symmetry in a cell of 64 atoms: the dopant on its site, with its neighbours moved out or in, with a bond broken in either of two ways, and shaken. r²SCAN then relaxed the lowest few there, each with the symmetry that it nearly had, and the best once more with no symmetry and a bond stretched. The lowest, and up to three others that might be lower at this concentration, were then relaxed in this cell. A form with less symmetry is taken only if it's lower by about 0.03 eV. In r²SCAN, a dopant whose valence differs from the replaced atom's began with a moment, and unless one is given lost it, or was lower without it. A hybrid's own relaxation, which wasn't run, might trap a carrier that this leaves free.", "site": "As site, beside 4 Ga", "point_group": "-43m", "keeps_the_site's_symmetry": true, "dopant's_move_ang": 0.0, "bonds_ang": ["Ga 2.391", "Ga 2.391", "Ga 2.391", "Ga 2.391"], "the_replaced_atom's_bonds_ang": ["Ga 2.454", "Ga 2.454", "Ga 2.454", "Ga 2.454"], "atoms_near_the_dopant_ang": ["P 0.000 0.000 0.000", "Ga 1.380 1.380 -1.380", "Ga -1.380 -1.380 -1.380", "Ga 1.380 -1.380 1.380", "Ga -1.380 1.380 1.380", "As 2.822 2.822 -0.001", "As -2.822 -2.822 -0.001", "As 2.822 -0.001 2.822", "As 0.001 -2.822 2.822", "As -2.822 -0.001 -2.822", "As 0.001 2.822 -2.822", "As -0.001 2.822 2.822", "As -2.822 0.001 2.822", "As -2.822 2.822 0.001", "As -0.001 -2.822 -2.822", "As 2.822 0.001 -2.822", "As 2.822 -2.822 0.001"]}, "lattice_strain": {"method": "r²SCAN in VASP 6.6.1 (our patched build): the doped cell's stress, less the undoped cell's and corrected for the plane waves' cutoff and the forces left on its atoms, over the host's stiffness. This is the strain that would free the cell, to first order, averaged over the dopant's orientations. It includes the free carriers' own effect. The bands below are at the undoped lattice, and the gap's further change is the undoped host's under this strain, in r²SCAN.", "known_error": "Against measured lattices, for 17 dopants in Si, Ge, diamond, GaAs, GaSb and two oxides, the median error in the strain over the dopants' density was 0.25 Å³, or 9%, with every sign right, which passed our check. In those oxides, Nb's in SrTiO₃ was 1% too large, and Sn's in In₂O₃ 37% too small. It has no layered host.", "mean_linear_strain_percent": -0.063, "linear_strain_over_the_dopants'_density_ang3": -1.83, "gap's_further_change_eV": 0.015}, "bands": {"method": "Each method is a self-consistent run in VASP 6.6.1 (our patched build) on the structure above, with a Gaussian smearing of 0.08 eV and no spin–orbit coupling. Our own script unfolds its orbitals by projecting them on the host's Bloch states. A doped cell's band edge is where most of the weight of the host's edge state has gone, so the dopant's own states may lie in the gap beyond it. Where the dopant splits degenerate states, an edge or valley is the mean of those that fold onto one k-point of the cell. Changes are from the same cell with no dopant, and an edge's own shift is against the mean potential at the cores of the host's atoms beyond the dopant's neighbours. A share on an atom is that of the weight within all the atoms' spheres. Carriers count as free where over half of their orbital (or 35%, if that gives a whole number of them) lies on the host's few states nearest the edge, or nearly all on its nearest dozen, and the edge itself holds some. Two filled orbitals that share one such state evenly count as one. The plane waves reach 430 eV, with the PAW files As_GW, Ga_d_GW and P_GW. The array folds host states near the conduction edge onto each other, and the dopant's self-consistent potential mixes them. The scattering potential is the root-mean-square matrix element between those that first become nearly level, about 0.43 eV from the edge and 0.96 Å⁻¹ apart, times the cell's volume. Where a second band is nearly level at the same wavevector, the mean includes the element with it too, which may be zero by symmetry. In the Born approximation the rate of scattering between them goes as its square. It isn't a mobility, and says nothing of scattering between other states. It's left out where the dopant mixes them strongly with further levels.", "known_error": "For 11 isovalent dopants in tetrahedral hosts and In₂O₃, HSE06's change of gap, with the lattice free, always had the measured sign, and a median error of 0.02 eV, or 18% (15 to 34% in the meta-GGAs). It missed our check on the differences between one host's dopants. In our tests on F in ZnO and Al in Si, a cutoff of 620 eV with finer grids moved the meta-GGAs' change of gap, Fermi level and mass by at most 1%. For Al in 54 atoms of Si, a finer k-mesh moved HSE06's by 3%, 1% and under 1%. The array's shape matters. For 147 dopants in two shapes of cell, scaled to one concentration, r²SCAN's change of gap differed by a median of 0.012 eV (28% of it), and for one in ten by over 0.04 eV, or more than its own size. ", "r²SCAN, a meta-GGA": {"k_mesh": "3×3×3, through Γ", "spin": "It was run without spin.", "outcome": "It gives no free carriers.", "gap_change_eV": 0.005, "conduction_edge": {"shift_eV": -0.002, "weight_kept_percent": 100, "on_the_dopant_percent": 0.9}, "valence_edge": {"shift_eV": -0.006, "weight_kept_percent": 100, "on_the_dopant_percent": 0.9}, "gap_between_the_cell's_filled_and_empty_bands_at_the_k_points_run_eV": 0.93, "next_valleys": [{"band": "conduction", "at": "L", "from_the_edge_when_undoped_eV": 0.41, "change_eV": -0.003}], "conduction_band_at_the_level_that_one_electron_for_each_dopant_would_reach": {"slope_over_the_undoped_band's": 1.0, "at_each_pair_of_k_points": [1.0, 1.0, 1.0, 1.0], "with_only_the_seven_nearest_put_down_to_the_array": 1.0, "with_the_array's_own_slowing": 1.0, "weight_kept_percent": 100, "on_the_dopant_percent": 0.9, "mostly_in_its_shell": "s", "on_the_replaced_atom_when_undoped_percent": 0.6}, "scattering_potential_for_electrons_eV_ang3": 12.0}, "TASK, a meta-GGA made for band gaps": {"k_mesh": "3×3×3, through Γ", "spin": "It was run without spin.", "outcome": "It gives no free carriers.", "gap_change_eV": 0.007, "conduction_edge": {"shift_eV": 0.0, "weight_kept_percent": 100, "on_the_dopant_percent": 0.8}, "valence_edge": {"shift_eV": -0.006, "weight_kept_percent": 100, "on_the_dopant_percent": 0.9}, "gap_between_the_cell's_filled_and_empty_bands_at_the_k_points_run_eV": 1.548, "next_valleys": [{"band": "conduction", "at": "L", "from_the_edge_when_undoped_eV": 0.338, "change_eV": -0.005}], "conduction_band_at_the_level_that_one_electron_for_each_dopant_would_reach": {"slope_over_the_undoped_band's": 1.0, "at_each_pair_of_k_points": [1.0, 1.0, 1.0, 1.0], "with_only_the_seven_nearest_put_down_to_the_array": 1.0, "with_the_array's_own_slowing": 0.99, "weight_kept_percent": 100, "on_the_dopant_percent": 0.9, "mostly_in_its_shell": "s", "on_the_replaced_atom_when_undoped_percent": 0.6}, "scattering_potential_for_electrons_eV_ang3": 8.0}, "LAK, a meta-GGA made for gaps and bonding": {"k_mesh": "3×3×3, through Γ", "spin": "It was run without spin.", "outcome": "It gives no free carriers.", "gap_change_eV": 0.005, "conduction_edge": {"shift_eV": -0.002, "weight_kept_percent": 100, "on_the_dopant_percent": 0.9}, "valence_edge": {"shift_eV": -0.007, "weight_kept_percent": 100, "on_the_dopant_percent": 0.9}, "gap_between_the_cell's_filled_and_empty_bands_at_the_k_points_run_eV": 1.421, "next_valleys": [{"band": "conduction", "at": "L", "from_the_edge_when_undoped_eV": 0.271, "change_eV": -0.002}], "conduction_band_at_the_level_that_one_electron_for_each_dopant_would_reach": {"slope_over_the_undoped_band's": 1.0, "at_each_pair_of_k_points": [1.0, 1.0, 1.0, 1.0], "with_only_the_seven_nearest_put_down_to_the_array": 1.0, "with_the_array's_own_slowing": 0.99, "weight_kept_percent": 100, "on_the_dopant_percent": 0.9, "mostly_in_its_shell": "s", "on_the_replaced_atom_when_undoped_percent": 0.6}, "scattering_potential_for_electrons_eV_ang3": 12.0}, "no_result": {"HSE06": "It wasn't run in this cell."}, "agreement": "The methods agree on the number of free carriers. At the undoped lattice the gap changes by no more than 0.01 eV in r²SCAN, TASK and LAK."}, "run_times": ["PBEsol relaxation of a doped cell in VASP, 6 runs (64 atoms): 225 to 380 s each on 8 vCPUs (AMD EPYC, Intel Xeon).", "r²SCAN relaxation of a doped cell in VASP, 3 runs (64 to 128 atoms): 317 to 5,646 s each on 32 vCPUs (AMD EPYC, Intel Xeon).", "r²SCAN bands of the doped cell in VASP (128 atoms): 5,074 s on 32 vCPUs (AMD EPYC).", "r²SCAN bands of the undoped cell in VASP (128 atoms): 3,334 s on 32 vCPUs (Intel Xeon).", "TASK bands of the doped cell in VASP (128 atoms): 2,969 s on 32 vCPUs (Intel Xeon).", "TASK bands of the undoped cell in VASP (128 atoms): 2,604 s on 32 vCPUs (AMD EPYC).", "LAK bands of the doped cell in VASP (128 atoms): 2,690 s on 32 vCPUs (Intel Xeon).", "LAK bands of the undoped cell in VASP (128 atoms): 3,151 s on 32 vCPUs (AMD EPYC).", "r²SCAN stress of the doped cell in VASP (128 atoms): 4,070 s on 32 vCPUs (AMD EPYC).", "r²SCAN stress of the undoped cell in VASP (128 atoms): 3,345 s on 32 vCPUs (AMD EPYC)."]}